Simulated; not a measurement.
{"material": "Si₀.₆₅₆₂₅Ge₀.₃₄₃₇₅/Si on Si(001)", "family": "junctions of silicon, germanium and tin", "design": {"substrate": "Si", "face": "001", "first": "Si0.65625Ge0.34375", "second": "Si"}, "junction": "Si₀.₆₅₆₂₅Ge₀.₃₄₃₇₅/Si on Si(001)", "substrate": "Si", "face": "001", "method": "VASP. Each layer is strained to the substrate's lattice and relaxed in r²SCAN+rVV10. Its band edges are HSE06's, plus the shift that spin–orbit coupling gives the valence edge in r²SCAN. A superlattice of the two, relaxed in r²SCAN, lines them up. An alloy's conduction edge is the centre of its lowest unfolded valley. Its valence edge comes from the centre of its cell's three top levels, split again by the standard three-band formula, with its parents' calculated splitting under this strain and the cell's own strength of spin–orbit coupling.", "check_against_measurements": {"summary": "Against 19 measured junctions on (001), the barrier for holes missed by 0.10 eV on average, which passed narrowly. Most were measured by only one laboratory each, 17 have pure silicon as one side, and only three differ in tin, by up to 10%. The four barriers for electrons all join silicon to alloys with at most 35% germanium, so those in germanium-rich or tin alloys are unchecked, as are junctions of germanium with its tin alloys, the (110) face and the gaps.", "properties": {"barrier for holes": {"bar": "met", "least_change_taken_as_resolved": "0.2 eV"}, "barrier for electrons": {"bar": "missed, with only four measured junctions against the six needed, though those were 0.05 eV off on average", "least_change_taken_as_resolved": "0.2 eV"}}}, "limits": "The atoms are at rest and the interfaces abrupt. Each layer is taken as coherent and uniform, whether or not it could be grown so. This method's gaps are mostly too small, by up to about 0.3 eV in cubic III–V compounds, 0.5 in cubic II–VI ones and 0.9 in ZnO, so it can close a narrow gap that is really open. Against the centre of the top levels in cells of 256 atoms, in r²SCAN without spin–orbit coupling, an alloy's valence edge was mostly within 0.04 eV, but up to 0.12 too low in alloys of very unlike anions, whose highest, partly localised level lay up to 0.18 above it. The small cell also mixes the valleys, so the conduction edge can lie 0.3 eV above the cell's lowest level, and is then uncertain by about 0.1.", "definition": "A barrier is the step in energy that a carrier meets in passing from the first layer into the second, as the mean of the superlattice's two interfaces. For electrons it is the second layer's conduction edge less the first's, and for holes the first layer's valence edge less the second's.", "barriers_eV": {"HSE06": {"electrons": -0.112, "holes": 0.328}, "HSE06 with spin–orbit coupling": {"electrons": -0.112, "holes": 0.359}}, "alignment_as_calculated": "of type II, with electrons in the second layer and holes in the first, whose edges lie 0.76 eV apart, though its smaller barrier is near enough to zero for the method's error to change the type", "first_layer": {"material": "Si0.65625Ge0.34375", "cell": "one special quasirandom structure of 32 atoms", "unstrained_a_by_Vegards_law_A": 5.507, "mean_strain_in_plane_percent": -1.36, "strain_along_growth_axis_percent": 0.82, "mean_tensile_stress_in_plane_GPa": -2.2, "mean_bond_lengths_A": {"Ge–Ge": 2.421, "Si–Ge": 2.379, "Si–Si": 2.346}, "band_gap_eV": {"HSE06": 0.922, "HSE06 with spin–orbit coupling": 0.875}, "HSE06_valleys_above_conduction_edge_eV": {"Δ": [0.0, 0.0, 0.18], "X": [0.13, 0.13, 0.27], "L": [0.77, 0.76, 0.75, 0.77], "Γ": [2.11]}, "splitting_of_top_two_valence_bands_from_its_parents_under_this_strain_eV": 0.068, "small_cells_own_highest_level_above_the_valence_edge_eV": -0.002, "structure_before_relaxing": {"cell_A": [[7.682, 0.0, 0.0], [0.0, 7.682, 0.0], [0.0, 0.0, 11.157]], "symbols": ["Si", "Si", "Si", "Ge", "Si", "Si", "Si", "Si", "Ge", "Ge", "Ge", "Si", "Ge", "Si", "Si", "Si", "Si", "Ge", "Ge", "Si", "Si", "Si", "Si", "Ge", "Ge", "Si", "Ge", "Si", "Si", "Si", "Ge", "Si"], "positions_A": [[0.0, 0.0, 0.697], [1.92, 0.0, 2.092], [1.92, 1.92, 3.487], [0.0, 1.92, 4.881], [0.0, 0.0, 6.276], [1.92, 0.0, 7.67], [1.92, 1.92, 9.065], [0.0, 1.92, 10.46], [0.0, 3.841, 0.697], [1.92, 3.841, 2.092], [1.92, 5.762, 3.487], [0.0, 5.762, 4.881], [0.0, 3.841, 6.276], [1.92, 3.841, 7.67], [1.92, 5.762, 9.065], [0.0, 5.762, 10.46], [3.841, 0.0, 0.697], [5.762, 0.0, 2.092], [5.762, 1.92, 3.487], [3.841, 1.92, 4.881], [3.841, 0.0, 6.276], [5.762, 0.0, 7.67], [5.762, 1.92, 9.065], [3.841, 1.92, 10.46], [3.841, 3.841, 0.697], [5.762, 3.841, 2.092], [5.762, 5.762, 3.487], [3.841, 5.762, 4.881], [3.841, 3.841, 6.276], [5.762, 3.841, 7.67], [5.762, 5.762, 9.065], [3.841, 5.762, 10.46]]}, "structure_after_relaxing": {"cell_A": [[7.682, 0.0, 0.0], [0.0, 7.682, 0.0], [0.0, 0.0, 11.105]], "symbols": ["Si", "Si", "Si", "Ge", "Si", "Si", "Si", "Si", "Ge", "Ge", "Ge", "Si", "Ge", "Si", "Si", "Si", "Si", "Ge", "Ge", "Si", "Si", "Si", "Si", "Ge", "Ge", "Si", "Ge", "Si", "Si", "Si", "Ge", "Si"], "positions_A": [[0.033, 0.007, 0.662], [1.925, 0.021, 2.061], [1.949, 1.885, 3.474], [0.029, 1.89, 4.866], [0.002, -0.021, 6.277], [1.921, -0.007, 7.635], [1.9, 1.914, 8.992], [0.001, 1.896, 10.369], [-0.017, 3.835, 0.662], [1.92, 3.821, 2.112], [1.921, 5.802, 3.504], [0.0, 5.789, 4.894], [0.01, 3.862, 6.278], [1.944, 3.847, 7.666], [1.927, 5.768, 9.018], [0.028, 5.786, 10.396], [3.809, -0.02, 0.678], [5.759, -0.009, 2.031], [5.731, 1.934, 3.473], [3.812, 1.915, 4.888], [3.837, 0.006, 6.261], [5.761, 0.019, 7.609], [5.782, 1.905, 8.991], [3.841, 1.891, 10.373], [3.859, 3.864, 0.68], [5.763, 3.849, 2.083], [5.761, 5.748, 3.503], [3.841, 5.765, 4.915], [3.829, 3.833, 6.262], [5.737, 3.82, 7.64], [5.755, 5.775, 9.019], [3.813, 5.79, 10.401]]}}, "second_layer": {"material": "Si", "cell": "four atoms", "unstrained_a_by_Vegards_law_A": 5.432, "mean_strain_in_plane_percent": 0.0, "strain_along_growth_axis_percent": 0.0, "mean_tensile_stress_in_plane_GPa": 0.0, "mean_bond_lengths_A": {"Si–Si": 2.352}, "band_gap_eV": {"HSE06": 1.138, "HSE06 with spin–orbit coupling": 1.123}, "HSE06_valleys_above_conduction_edge_eV": {"Δ": [-0.0, -0.0, 0.0], "X": [0.15, 0.15, 0.15], "L": [1.1, 1.1, 1.1, 1.1], "Γ": [2.18]}, "r2SCAN_splitting_of_top_two_valence_bands_eV": 0.0, "structure_before_relaxing": {"cell_A": [[3.841, 0.0, 0.0], [0.0, 3.841, 0.0], [0.0, 0.0, 5.432]], "symbols": ["Si", "Si", "Si", "Si"], "positions_A": [[0.0, 0.0, 0.679], [1.92, 0.0, 2.037], [1.92, 1.92, 3.395], [0.0, 1.92, 4.753]]}, "structure_after_relaxing": {"cell_A": [[3.841, 0.0, 0.0], [0.0, 3.841, 0.0], [0.0, 0.0, 5.432]], "symbols": ["Si", "Si", "Si", "Si"], "positions_A": [[0.0, 0.0, 0.679], [1.92, 0.0, 2.037], [1.92, 1.92, 3.395], [0.0, 1.92, 4.753]]}}, "superlattice_before_relaxing": {"cell_A": [[7.682, 0.0, 0.0], [0.0, 7.682, 0.0], [0.0, 0.0, 32.953]], "symbols": ["Si", "Si", "Si", "Ge", "Si", "Si", "Si", "Si", "Ge", "Ge", "Ge", "Si", "Ge", "Si", "Si", "Si", "Si", "Ge", "Ge", "Si", "Si", "Si", "Si", "Ge", "Ge", "Si", "Ge", "Si", "Si", "Si", "Ge", "Si", "Si", "Si", "Si", "Ge", "Ge", "Ge", "Ge", "Si", "Si", "Ge", "Ge", "Si", "Ge", "Si", "Ge", "Si", "Si", "Si", "Si", "Si", "Si", "Si", "Si", "Si", "Si", "Si", "Si", "Si", "Si", "Si", "Si", "Si", "Si", "Si", "Si", "Si", "Si", "Si", "Si", "Si", "Si", "Si", "Si", "Si", "Si", "Si", "Si", "Si", "Si", "Si", "Si", "Si", "Si", "Si", "Si", "Si", "Si", "Si", "Si", "Si", "Si", "Si", "Si", "Si"], "positions_A": [[0.033, 0.007, 0.662], [1.925, 0.021, 2.061], [1.949, 1.885, 3.474], [0.029, 1.89, 4.866], [0.002, 7.661, 6.277], [1.921, 7.675, 7.635], [1.9, 1.914, 8.992], [0.001, 1.896, 10.369], [7.665, 3.835, 0.662], [1.92, 3.821, 2.112], [1.921, 5.802, 3.504], [0.0, 5.789, 4.894], [0.01, 3.862, 6.278], [1.944, 3.847, 7.666], [1.927, 5.768, 9.018], [0.028, 5.786, 10.396], [3.809, 7.662, 0.678], [5.759, 7.673, 2.031], [5.731, 1.934, 3.473], [3.812, 1.915, 4.888], [3.837, 0.006, 6.261], [5.761, 0.019, 7.609], [5.782, 1.905, 8.991], [3.841, 1.891, 10.373], [3.859, 3.864, 0.68], [5.763, 3.849, 2.083], [5.761, 5.748, 3.503], [3.841, 5.765, 4.915], [3.829, 3.833, 6.262], [5.737, 3.82, 7.64], [5.755, 5.775, 9.019], [3.813, 5.79, 10.401], [0.033, 0.007, 11.766], [1.925, 0.021, 13.166], [1.949, 1.885, 14.579], [0.029, 1.89, 15.971], [7.665, 3.835, 11.767], [1.92, 3.821, 13.217], [1.921, 5.802, 14.609], [0.0, 5.789, 15.999], [3.809, 7.662, 11.783], [5.759, 7.673, 13.136], [5.731, 1.934, 14.577], [3.812, 1.915, 15.992], [3.859, 3.864, 11.784], [5.763, 3.849, 13.188], [5.761, 5.748, 14.608], [3.841, 5.765, 16.019], [0.0, 0.0, 17.336], [1.92, 0.0, 18.694], [1.92, 1.92, 20.052], [0.0, 1.92, 21.41], [0.0, 0.0, 22.768], [1.92, 0.0, 24.126], [1.92, 1.92, 25.484], [0.0, 1.92, 26.842], [0.0, 0.0, 28.2], [1.92, 0.0, 29.558], [1.92, 1.92, 30.916], [0.0, 1.92, 32.274], [0.0, 3.841, 17.336], [1.92, 3.841, 18.694], [1.92, 5.762, 20.052], [0.0, 5.762, 21.41], [0.0, 3.841, 22.768], [1.92, 3.841, 24.126], [1.92, 5.762, 25.484], [0.0, 5.762, 26.842], [0.0, 3.841, 28.2], [1.92, 3.841, 29.558], [1.92, 5.762, 30.916], [0.0, 5.762, 32.274], [3.841, 0.0, 17.336], [5.762, 0.0, 18.694], [5.762, 1.92, 20.052], [3.841, 1.92, 21.41], [3.841, 0.0, 22.768], [5.762, 0.0, 24.126], [5.762, 1.92, 25.484], [3.841, 1.92, 26.842], [3.841, 0.0, 28.2], [5.762, 0.0, 29.558], [5.762, 1.92, 30.916], [3.841, 1.92, 32.274], [3.841, 3.841, 17.336], [5.762, 3.841, 18.694], [5.762, 5.762, 20.052], [3.841, 5.762, 21.41], [3.841, 3.841, 22.768], [5.762, 3.841, 24.126], [5.762, 5.762, 25.484], [3.841, 5.762, 26.842], [3.841, 3.841, 28.2], [5.762, 3.841, 29.558], [5.762, 5.762, 30.916], [3.841, 5.762, 32.274]]}, "superlattice_after_relaxing": {"cell_A": [[7.682, 0.0, 0.0], [0.0, 7.682, 0.0], [0.0, 0.0, 32.953]], "symbols": ["Si", "Si", "Si", "Ge", "Si", "Si", "Si", "Si", "Ge", "Ge", "Ge", "Si", "Ge", "Si", "Si", "Si", "Si", "Ge", "Ge", "Si", "Si", "Si", "Si", "Ge", "Ge", "Si", "Ge", "Si", "Si", "Si", "Ge", "Si", "Si", "Si", "Si", "Ge", "Ge", "Ge", "Ge", "Si", "Si", "Ge", "Ge", "Si", "Ge", "Si", "Ge", "Si", "Si", "Si", "Si", "Si", "Si", "Si", "Si", "Si", "Si", "Si", "Si", "Si", "Si", "Si", "Si", "Si", "Si", "Si", "Si", "Si", "Si", "Si", "Si", "Si", "Si", "Si", "Si", "Si", "Si", "Si", "Si", "Si", "Si", "Si", "Si", "Si", "Si", "Si", "Si", "Si", "Si", "Si", "Si", "Si", "Si", "Si", "Si", "Si"], "positions_A": [[0.031, 0.004, 0.687], [1.934, 0.02, 2.065], [1.953, 1.885, 3.478], [0.031, 1.889, 4.87], [0.003, 7.66, 6.28], [1.92, 7.675, 7.637], [1.9, 1.913, 8.99], [0.002, 1.896, 10.363], [7.661, 3.839, 0.689], [1.927, 3.824, 2.119], [1.929, 5.804, 3.511], [0.0, 5.791, 4.894], [0.011, 3.863, 6.279], [1.944, 3.848, 7.667], [1.927, 5.769, 9.017], [0.029, 5.786, 10.391], [3.812, 7.681, 0.664], [5.751, 7.678, 2.041], [5.728, 1.934, 3.486], [3.811, 1.915, 4.897], [3.837, 0.007, 6.269], [5.761, 0.02, 7.611], [5.782, 1.906, 8.99], [3.84, 1.889, 10.372], [3.863, 3.846, 0.675], [5.756, 3.847, 2.097], [5.754, 5.75, 3.51], [3.841, 5.766, 4.927], [3.829, 3.833, 6.269], [5.738, 3.821, 7.641], [5.754, 5.776, 9.018], [3.811, 5.792, 10.399], [0.033, 0.008, 11.757], [1.917, 0.022, 13.164], [1.943, 1.885, 14.579], [0.023, 1.912, 15.98], [7.666, 3.834, 11.759], [1.919, 3.819, 13.212], [1.913, 5.8, 14.602], [0.0, 5.767, 16.01], [3.808, 7.661, 11.786], [5.766, 7.673, 13.132], [5.736, 1.937, 14.566], [3.818, 1.912, 15.974], [3.858, 3.864, 11.78], [5.765, 3.85, 13.177], [5.769, 5.745, 14.6], [3.841, 5.767, 15.994], [-0.004, -0.019, 17.374], [1.926, -0.004, 18.709], [1.922, 1.919, 20.061], [-0.0, 1.921, 21.414], [-0.001, -0.001, 22.769], [1.92, -0.0, 24.127], [1.92, 1.922, 25.482], [-0.001, 1.923, 26.836], [0.002, 0.0, 28.185], [1.919, 0.001, 29.542], [1.919, 1.919, 30.901], [0.001, 1.896, 32.258], [0.009, 3.858, 17.36], [1.926, 3.843, 18.711], [1.927, 5.761, 20.068], [-0.002, 5.76, 21.412], [-0.0, 3.841, 22.77], [1.92, 3.84, 24.126], [1.921, 5.759, 25.482], [-0.0, 5.759, 26.836], [-0.003, 3.841, 28.196], [1.919, 3.84, 29.548], [1.917, 5.764, 30.898], [0.007, 5.788, 32.264], [3.843, 0.002, 17.345], [5.754, 0.001, 18.713], [5.76, 1.924, 20.06], [3.841, 1.921, 21.418], [3.842, 0.0, 22.774], [5.762, -0.0, 24.128], [5.762, 1.921, 25.482], [3.842, 1.923, 26.838], [3.84, -0.001, 28.187], [5.763, -0.001, 29.536], [5.764, 1.907, 30.903], [3.841, 1.899, 32.251], [3.831, 3.837, 17.331], [5.755, 3.838, 18.693], [5.755, 5.756, 20.058], [3.843, 5.759, 21.423], [3.841, 3.839, 22.775], [5.762, 3.84, 24.126], [5.762, 5.76, 25.481], [3.841, 5.759, 26.837], [3.845, 3.841, 28.199], [5.764, 3.843, 29.563], [5.766, 5.776, 30.909], [3.835, 5.786, 32.246]]}, "run_times": ["r²SCAN+rVV10 relaxation of a strained layer in VASP, 2 runs (4 to 32 atoms): 43 to 1,036 s each on 16 vCPUs (AMD EPYC).", "r²SCAN and HSE06 levels of a strained layer in VASP, 2 runs (4 to 32 atoms): 32 to 1,057 s each on 16 vCPUs (Intel Xeon).", "r²SCAN levels of a strained layer, without and with spin–orbit coupling, in VASP, 2 runs (4 to 32 atoms): 29 to 632 s each on 16 vCPUs (Intel Xeon).", "r²SCAN relaxation of the superlattice in VASP (96 atoms): 417 s on 60 vCPUs (Intel Xeon)."]}